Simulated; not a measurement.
{"formula": "CaPt2Ge2", "space_group": "P4/nmm", "property": "surface energy and work function", "of": {"face": "(1 0 0)", "termination": "CaPt2Ge2, with CaPt2Ge2 at 2.15 Å beneath it as cut"}, "method": {"name": "r²SCAN on a slab", "program": "dft", "known_error": "In our r²SCAN tests, work functions were 0.2 eV too low on average and up to 0.7 (37 faces of 16 crystals), and five elements' mean surface energies within 21% of measurement; compounds' are untested."}, "notes": ["The surface stress is rough: in our test on one face of a metal, it went from 0.8 to 1.9 N/m with the mesh and the thickness.", "The cut breaks 13.7 Ca–Ge (3.28 to 3.31 Å), 13.7 Ca–Pt (3.28 to 3.34 Å), 9.2 Pt–Ge (2.51 to 2.52 Å) and 4.6 Pt–Pt (3.04 Å) bonds per nm², for the two new faces together.", "The slab is bare and stoichiometric. A learned potential (PET-OMat) chose its cut and starting positions, from which r²SCAN relaxed it. A reconstruction may have been missed, and no other thickness was tried.", "The values leave out spin–orbit coupling."], "values": {"surface_energy_J_per_m2": 0.85, "work_function_eV": 4.01, "tensile_surface_stress_averaged_over_directions_N_per_m": 1.5, "outer_atoms_move_out_from_slab_middle_A": {"Ge": 0.13, "Pt": {"least": -0.47, "greatest": -0.05}, "Ca": -0.2}}, "structure": {"origin_choice": 2, "cell": {"a": 4.302, "c": 10.151}, "sites": [["Ca", "2c", 0.25, 0.25, 0.2521], ["Pt", "2a", 0.75, 0.25, 0], ["Pt", "2c", 0.25, 0.25, 0.6274], ["Ge", "2b", 0.75, 0.25, 0.5], ["Ge", "2c", 0.25, 0.25, 0.8699]], "relaxed_in": "r²SCAN", "starting_structure": "a calculated one from the Materials Project", "slab": {"atoms": 30, "thickness_A": 12.9, "surface_cell": {"a": 4.3, "b": 10.15, "gamma": 90.0}}}, "ground_state": {"method": "r²SCAN", "program": "dft", "energy_above_hull_meV_per_atom": 15, "magnetic_order": "none"}, "notes_on_the_results": {"notes": ["The remaining notes are on the crystal's structure and ground state.", "The crystal's relaxation began in space group P2_1 with 10 atoms in the primitive cell, and ended within 0.03 Å of the higher symmetry of space group P4/nmm.", "The crystal lies 15 meV per atom above another structure of this formula, one from OQMD in space group P2_1/c."]}, "run_times": {"this_property": ["The learned potential PET-OMat, first guess at the structure, which DFT may not use (10 atoms): 12 s on 4 vCPUs (AMD EPYC).", "The learned potential PET-OMat, screening and relaxations of candidate slabs, 3 runs (at most 112 atoms): from 37 s (1 face) to 4.8 min (13 faces) on 16 vCPUs (AMD EPYC), summing to 7.5 min.", "r²SCAN relaxation in a fixed cell, 4 runs (cell with vacuum): from 25 s (20 atoms, 81 k-points, 4 steps) to 72 s (30 atoms, 36 k-points, 6 steps) on 16 vCPUs (AMD EPYC), summing to 3.5 min.", "r²SCAN single point, 7 runs: from 15 s (10 atoms, 1,183 k-points) to 74 s (30 atoms, 65 k-points, cell with vacuum) on 16 vCPUs (AMD EPYC), summing to 4.7 min.", "Together these used 4.2 vCPU-hours.", "These runs were for 4 cuts of its faces together."]}}